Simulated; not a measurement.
{"formula": "Na2Ba6Mn2Ru2O17", "space_group": "P6_3/mmc", "property": "Mössbauer parameters", "of": {"nucleus": "99Ru"}, "method": {"name": "r²SCAN", "program": "dft", "known_error": "In our tests its isomer shifts missed 11 measured ones by 0.06 mm/s on average, of a range of 1.9."}, "notes": ["The parameters are for atoms at rest. Velocities are for the γ ray of 89.4 keV. They are calculated without the U, on the structure and in the magnetic order that r²SCAN+U gave. The coupling is eQVzz, for the excited level's tabulated quadrupole moment Q of +231 mb (Stone, IAEA, INDC(NDS)-0833, 2021).", "The hyperfine field rests on the calculated magnetic order, leaves out its orbital and dipolar parts, which can be as large, and isn't given as a value. In our tests on two oxides, with parallel spins, it was 0.9 and 2.9 times the measured one.", "The isomer shift is against Ru metal, from the density at the nucleus by a straight line that is fitted to the measured shifts of 11 sites. Four of those are complex ions, which we calculated in salts of our own choice. We haven't compared this nucleus's calculated couplings with measured ones.", "The gradients are those of the magnetic state, whose order, uneven filling of the orbitals or slight distortion can give a site a gradient or an asymmetry that the structure's symmetry forbids.", "The gradient at Ru depends on how its open d shell is filled, which spin–orbit coupling, left out here, can change. In our tests on four salts of Fe with nearly degenerate d orbitals, the splittings were mostly 1.6 to 3 times too large.", "The remaining notes are on the crystal's structure and ground state.", "r²SCAN+U can choose the wrong magnetic order, or give one to a crystal that really has none."], "caution": "The crystal's structure or ground state is in some doubt; see the notes after the results.", "values": {"sites": {"Ru": {"isomer_shift_mm_per_s": 0.09, "quadrupole_coupling_mm_per_s": -0.11, "Vzz_1e21_V_per_m2": -1.48, "asymmetry": 0.02, "Vzz_axis": "along c", "contact_hyperfine_field_T": null}}}, "structure": {"cell": {"a": 5.829, "c": 29.61}, "sites": [["Na", "4e", 0, 0, 0.1245], ["Ba", "2a", 0, 0, 0], ["Ba", "2b", 0, 0, 0.25], ["Ba", "4f", "1/3", "2/3", 0.0924], ["Ba", "4f", "1/3", "2/3", 0.6784], ["Mn", "4f", "1/3", "2/3", 0.5524], ["Ru", "4f", "1/3", "2/3", 0.2046], ["O", "4f", "1/3", "2/3", 0.0039], ["O", "6h", 0.4876, 0.9752, 0.25], ["O", "12k", 0.1774, 0.3548, 0.1701], ["O", "12k", 0.1769, 0.3538, 0.5734]], "relaxed_in": "r²SCAN+U (U = 1.7 eV on Mn)", "starting_structure": "a measured one from the Crystallography Open Database"}, "ground_state": {"method": "r²SCAN+U", "program": "dft", "energy_above_hull_meV_per_atom": 0, "magnetic_order": "antiferromagnetic"}, "notes_on_the_results": {"notes": ["At Ru the calculation gives a contact hyperfine field of size 46.5 T.", "By Löwdin's projections, Ru's d orbitals hold 6.04 electrons, and dxy + dx²−y² − (dxz + dyz)/2 − dz² is 0.00, with z along the axis of Vzz. These counts move charge from anions to cations, so they compare only between sites with like neighbours, and to about 0.03 electron. A positive imbalance makes Vzz more positive, but uneven p orbitals, which aren't counted, often outweigh it.", "The remaining notes are on the crystal's structure and ground state.", "The electrons with a U may settle in several states, and this is the lowest that a search found in this cell.", "The crystal has moments on Ru, which has no U, and in our tests on such compounds the gap in r²SCAN+U was typically a third of HSE06's.", "The ground state leaves out spin–orbit coupling, which is strong on Ru, and can change or remove the moments, and with them the order and any gap."]}, "run_times": {"this_property": ["r²SCAN single point, 3 runs (116 atoms, spin-polarised): from 4.6 min (8 k-points) to 11 min (24 k-points) on 16 vCPUs (AMD EPYC), summing to 24 min.", "r²SCAN single point with electric field gradients (116 atoms, 24 k-points, spin-polarised): 8.3 min on 16 vCPUs (AMD EPYC).", "Together these used 8.7 vCPU-hours."]}}